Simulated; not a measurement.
{"formula": "Mn2Co2GaGe", "space_group": "Pmc2_1", "property": "a calculation that gave no result", "of": {"calculation": "magnetocrystalline anisotropy", "settings": {"functional": "r2SCAN", "self-consistent": false}}, "method": {"name": "magnetocrystalline anisotropy, for the crystal as relaxed in r²SCAN", "program": "dft"}, "notes": ["The remaining notes are on the crystal's structure and ground state.", "r²SCAN puts the magnetic metals Cr, Fe and Co too low in energy beside many of their compounds, so one that has been made can seem unstable, most of all where that element is among its competing phases.", "r²SCAN can give a metal moments that are too large, or that the real one lacks, and can choose the wrong order.", "r²SCAN's large moments on Mn made several metals' volumes over 5% too large in our tests."], "caution": "The crystal's structure or ground state is in some doubt; see the notes after the results.", "structure": {"cell": {"a": 4.036, "b": 7.131, "c": 5.293}, "sites": [["Mn", "2a", 0, 0.007, 0], ["Mn", "2b", 0.5, 0.4961, 0.0237], ["Co", "2a", 0, 0.3164, 0.3091], ["Co", "2b", 0.5, 0.1743, 0.71], ["Ga", "2a", 0, 0.3442, 0.7845], ["Ge", "2b", 0.5, 0.1614, 0.2358]], "relaxed_in": "r²SCAN", "starting_structure": "a calculated one, made by putting other elements into a structure from the Materials Project or the Crystallography Open Database and relaxing it with the learned potential PET-OMat"}, "ground_state": {"method": "r²SCAN", "program": "dft", "energy_above_hull_meV_per_atom": 72, "magnetic_order": "ferromagnetic", "kind_of_order_is_decided_in_this_method": false}, "notes_on_the_results": {"notes": ["The anisotropy is not settled, since the spins' response to spin–orbit coupling comes out unstable. An unstable response may be the method's fault, or the calculated collinear order may be no minimum.", "The remaining notes are on the crystal's structure and ground state.", "The magnetic order is undecided, since the lowest states are too close to rank with confidence."]}, "run_times": {"this_calculation": ["r²SCAN single point with force-theorem magnetic anisotropy, stopped by an error, 3 runs (12 atoms, 324 k-points, spin-polarised): 97 s to 3.4 min each on 16 vCPUs (AMD EPYC), summing to 7.0 min."]}}